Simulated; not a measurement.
{"series": "on several surfaces: SiH₂(NEt₂)₂ binds at X–H and loses NEt₂ as HNEt₂", "what_changes": "the surface", "about": "These values are gathered from the members' own records, and the series may have further members that aren't given here. A pair of members is compared in the methods that have both. The methods disagree on it if two put it in opposite orders, each by more than any stated margin, and it's otherwise too close to tell if one is within that margin. Signs are counted likewise. A percentage is null where the mean size is within the margin. Agreement between methods doesn't show that they're right.", "quantities": [{"quantity": "the barrier from the lowest earlier minimum on the surface to the saddle, in eV"}, {"quantity": "the largest rise on the whole way from the reactants to the products, any desorption included, in eV"}, {"quantity": "the saddle's energy from the gas, in eV"}, {"quantity": "the adsorption energy, in eV", "methods_and_checks": [{"for": ["Ge(100)-(2×1), with one H on each dimer atom", "Si(100)-(2×1), with one H on each dimer atom", "Si₀.₅Ge₀.₅(100)-(2×1), with one H on each dimer atom"], "about": "Plane-wave PAW DFT on slabs in the DFT code, with no zero-point terms. A learned potential proposed the structures, r²SCAN+rVV10 converged them, and any other method is a single point on those. This sort of step hasn't been checked against measurements. Where 17 of our saddles' energies from the gas were set against experiments, mostly for small molecules on silicon and metals, r²SCAN+rVV10 was off by 0.38 eV on average (70% of their mean size), and too low in 16. On the same structures the error was 0.30 eV (55%) in rev-vdW-DF2, 0.28 eV (51%) in RPBE. RPBE has no dispersion term, so can put a state that dispersion binds, as it does a large adsorbed molecule, far too high. The methods' agreement is therefore also counted without it."}, {"for": ["Ge(100)-(2×1), with one OH and one H on each dimer, and every OH on the same side of the row", "TiN(111), with a full layer of NH in the places of the next N", "amorphous SiO₂ with 4.1 OH per nm²", "chlorinated α-Al₂O₃(0001), with 5.1 terminal Cl and 5.1 bridging OH per nm²", "hydroxylated bixbyite In₂O₃(111), with 3.4 bridging OH per nm²", "hydroxylated monoclinic HfO₂(-111), with 2.3 terminal OH and 2.3 bridging OH per nm²", "hydroxylated monoclinic HfO₂(-111), with 2.3 terminal OH, 2.3 bridging OH and 2.3 H₂O per nm²", "hydroxylated monoclinic ZrO₂(-111), with 2.3 terminal OH, 2.3 bridging OH and 2.3 H₂O per nm²", "hydroxylated monoclinic ZrO₂(-111), with 4.5 bridging OH per nm²", "hydroxylated wurtzite ZnO(10-10), with 3.0 terminal OH, 3.0 bridging OH and 3.0 H₂O per nm²", "hydroxylated α-Al₂O₃(0001), with 15.3 bridging OH per nm²"], "about": "Plane-wave PAW DFT on slabs in the DFT code, with no zero-point terms. A learned potential proposed the structures, r²SCAN+rVV10 converged them, and any other method is a single point on those. This sort of step missed our check against measurements. Against 4 measured apparent activation energies, of silanes with silica's OH and of water with Al–CH₃, with zero-point terms added, r²SCAN+rVV10 was off by 0.27 eV on average (31% of their mean size), and too low in 2. On the same structures the error was 0.26 eV (30%) in HSE06-D3(BJ), 0.28 eV (33%) in rev-vdW-DF2, 0.48 eV (56%) in RPBE. Of 5 differences over 0.3 eV between those cases, r²SCAN+rVV10 had the right sign in 3, and was off by 0.45 eV (55%) on average. One reference was measured in supercritical CO₂, and one is our slope through two measured rates. No barrier of a metal precursor, or on a nitride, was checked. As a rough test of energies, one molecule's ligand exchanges in r²SCAN+rVV10 released this share of a whole cycle's measured heat, which includes the film's condensation: 72% for Al₂O₃. RPBE has no dispersion term, so can put a state that dispersion binds, as it does a large adsorbed molecule, far too high. The methods' agreement is therefore also counted without it."}, {"for": ["Si(100)-(2×1), with one OH and one H on each dimer, and every OH on the same side of the row", "α-cristobalite SiO₂(101) with 4.9 single silanols per nm²", "β-Si₃N₄(0001) with 6.0 NH₂ and 6.0 NH per nm²"], "about": "Plane-wave PAW DFT on slabs in the DFT code, with no zero-point terms. A learned potential proposed the structures, r²SCAN+rVV10 converged them, and any other method is a single point on those. This sort of step missed our check against measurements. Against 4 measured apparent activation energies, of silanes with silica's OH and of water with Al–CH₃, with zero-point terms added, r²SCAN+rVV10 was off by 0.27 eV on average (31% of their mean size), and too low in 2. On the same structures the error was 0.26 eV (30%) in HSE06-D3(BJ), 0.28 eV (33%) in rev-vdW-DF2, 0.48 eV (56%) in RPBE. Of 5 differences over 0.3 eV between those cases, r²SCAN+rVV10 had the right sign in 3, and was off by 0.45 eV (55%) on average. One reference was measured in supercritical CO₂, and one is our slope through two measured rates. No barrier of a metal precursor, or on a nitride, was checked. As a rough test of energies, one molecule's ligand exchanges in r²SCAN+rVV10 released this share of a whole cycle's measured heat, which includes the film's condensation: 72% for Al₂O₃. RPBE has no dispersion term, so can put a state that dispersion binds, as it does a large adsorbed molecule, far too high. The methods' agreement is therefore also counted without it. A value “on a cluster” is a hybrid's on the slab, corrected to the named method on a cluster that is cut from it, and so isn't independent of that hybrid's."}], "members": [{"member": "Ge(100)-(2×1), with one H on each dimer atom", "note": "Its own record lists a doubt.", "r²SCAN+rVV10": -0.63, "HSE06-D3(BJ)": -0.79, "rev-vdW-DF2": -0.58, "RPBE": 0.57, "ωB97M-V": -0.76}, {"member": "Ge(100)-(2×1), with one OH and one H on each dimer, and every OH on the same side of the row", "note": "Its own record lists a doubt.", "r²SCAN+rVV10": -0.87, "HSE06-D3(BJ)": -0.93, "rev-vdW-DF2": -0.82, "RPBE": 0.49, "ωB97M-V": -0.9}, {"member": "Si(100)-(2×1), with one H on each dimer atom", "note": "Its own record lists a doubt.", "r²SCAN+rVV10": -0.6, "HSE06-D3(BJ)": -0.79, "rev-vdW-DF2": -0.62, "RPBE": 0.5, "ωB97M-V": -0.78}, {"member": "Si(100)-(2×1), with one OH and one H on each dimer, and every OH on the same side of the row", "note": "Its own record lists a doubt.", "r²SCAN+rVV10": -0.82, "CCSD(T) on a cluster": -0.88, "HSE06-D3(BJ)": -0.9, "rev-vdW-DF2": -0.81, "RPBE": 0.26, "ωB97M-V": -0.88}, {"member": "Si₀.₅Ge₀.₅(100)-(2×1), with one H on each dimer atom", "note": "Its own record lists a doubt.", "r²SCAN+rVV10": -0.62, "HSE06-D3(BJ)": -0.82, "rev-vdW-DF2": -0.61, "RPBE": 0.49, "ωB97M-V": -0.8}, {"member": "TiN(111), with a full layer of NH in the places of the next N", "note": "Its own record lists a doubt. Its largest rise ends at a product far above its lowest.", "r²SCAN+rVV10": -0.84, "rev-vdW-DF2": -0.74, "RPBE": 0.55}, {"member": "amorphous SiO₂ with 4.1 OH per nm²", "note": "Its own record lists a doubt. It lies at whichever site of one amorphous patch its own search chose, so a difference from another member can be that of their sites.", "r²SCAN+rVV10": -1.19, "HSE06-D3(BJ)": -1.27, "rev-vdW-DF2": -1.13, "RPBE": 0.21, "ωB97M-V": -1.19}, {"member": "chlorinated α-Al₂O₃(0001), with 5.1 terminal Cl and 5.1 bridging OH per nm²", "note": "Its own record lists a doubt. Its largest rise ends at a product far above its lowest. Its barrier is out of a deeper well, in which a bond has already changed.", "r²SCAN+rVV10": -0.51, "HSE06-D3(BJ)": -0.61, "rev-vdW-DF2": -0.44, "RPBE": 0.6, "ωB97M-V": -0.61}, {"member": "hydroxylated bixbyite In₂O₃(111), with 3.4 bridging OH per nm²", "note": "Its own record lists a doubt. In its adsorbed state a bond of the surface's own has already changed.", "r²SCAN+rVV10": -1.71, "HSE06-D3(BJ)": -1.81, "rev-vdW-DF2": -1.2, "RPBE": 0.87}, {"member": "hydroxylated monoclinic HfO₂(-111), with 2.3 terminal OH and 2.3 bridging OH per nm²", "note": "Its own record lists a doubt. In its adsorbed state a bond of the surface's own has already changed. Its largest rise ends at a product far above its lowest.", "r²SCAN+rVV10": -1.31, "HSE06-D3(BJ)": -1.52, "rev-vdW-DF2": -1.03, "RPBE": 0.7, "ωB97M-V": -1.36}, {"member": "hydroxylated monoclinic HfO₂(-111), with 2.3 terminal OH, 2.3 bridging OH and 2.3 H₂O per nm²", "note": "Its own record lists a doubt.", "r²SCAN+rVV10": -1.11, "HSE06-D3(BJ)": -1.23, "rev-vdW-DF2": -0.89, "RPBE": 0.57, "ωB97M-V": -1.14}, {"member": "hydroxylated monoclinic ZrO₂(-111), with 2.3 terminal OH, 2.3 bridging OH and 2.3 H₂O per nm²", "note": "Its own record lists a doubt. Its barrier is out of a deeper well, in which a bond has already changed.", "r²SCAN+rVV10": -1.1, "HSE06-D3(BJ)": -1.24, "rev-vdW-DF2": -0.9, "RPBE": 0.53, "ωB97M-V": -1.14}, {"member": "hydroxylated monoclinic ZrO₂(-111), with 4.5 bridging OH per nm²", "note": "Its own record lists a doubt. In its adsorbed state a bond of the surface's own has already changed. Its largest rise ends at a product far above its lowest.", "r²SCAN+rVV10": -1.87, "HSE06-D3(BJ)": -2.33, "rev-vdW-DF2": -1.47, "RPBE": 0.79, "ωB97M-V": -2.01}, {"member": "hydroxylated wurtzite ZnO(10-10), with 3.0 terminal OH, 3.0 bridging OH and 3.0 H₂O per nm²", "note": "Its own record lists a doubt. Its largest rise ends at a product far above its lowest.", "r²SCAN+rVV10": -0.89, "HSE06-D3(BJ)": -0.85, "rev-vdW-DF2": -0.69, "RPBE": 0.63}, {"member": "hydroxylated α-Al₂O₃(0001), with 15.3 bridging OH per nm²", "r²SCAN+rVV10": -0.8, "HSE06-D3(BJ)": -0.9, "rev-vdW-DF2": -0.68, "RPBE": 0.39, "ωB97M-V": -0.86}, {"member": "α-cristobalite SiO₂(101) with 4.9 single silanols per nm²", "r²SCAN+rVV10": -1.07, "CCSD(T) on a cluster": -1.04, "HSE06-D3(BJ)": -1.07, "rev-vdW-DF2": -0.96, "RPBE": 0.36, "ωB97M-V": -1.04}, {"member": "β-Si₃N₄(0001) with 6.0 NH₂ and 6.0 NH per nm²", "r²SCAN+rVV10": -0.74, "CCSD(T) on a cluster": -0.8, "HSE06-D3(BJ)": -0.78, "rev-vdW-DF2": -0.62, "RPBE": 0.48, "ωB97M-V": -0.8}], "agreement": {"margin": 0.03, "all methods but RPBE and CCSD(T) on a cluster": {"on_each_member's_sign": {"agree": 17, "disagree": 0}, "on_each_pair's_order": {"agree": 115, "disagree": 7, "too_close_to_tell": 14}}, "all methods": {"on_each_member's_sign": {"agree": 0, "disagree": 17}, "on_each_pair's_order": {"agree": 41, "disagree": 72, "too_close_to_tell": 23}}, "rev-vdW-DF2 against r²SCAN+rVV10": {"on_each_member's_sign": {"agree": 17, "disagree": 0}, "on_each_pair's_order": {"agree": 119, "disagree": 4, "too_close_to_tell": 13}, "mean_difference": 0.146, "mean_absolute_difference_as_percent_of_the_mean_size": 15.2, "mean_absolute_difference_in_changes_between_members_as_percent_of_their_mean_size": 37.1}, "HSE06-D3(BJ) against r²SCAN+rVV10": {"on_each_member's_sign": {"agree": 16, "disagree": 0}, "on_each_pair's_order": {"agree": 104, "disagree": 3, "too_close_to_tell": 13}, "mean_difference": -0.125, "mean_absolute_difference_as_percent_of_the_mean_size": 13.1, "mean_absolute_difference_in_changes_between_members_as_percent_of_their_mean_size": 26.9}, "ωB97M-V against r²SCAN+rVV10": {"on_each_member's_sign": {"agree": 14, "disagree": 0}, "on_each_pair's_order": {"agree": 82, "disagree": 0, "too_close_to_tell": 9}, "mean_difference": -0.0736, "mean_absolute_difference_as_percent_of_the_mean_size": 8.2, "mean_absolute_difference_in_changes_between_members_as_percent_of_their_mean_size": 18.4}, "RPBE against r²SCAN+rVV10": {"on_each_member's_sign": {"agree": 0, "disagree": 17}, "on_each_pair's_order": {"agree": 43, "disagree": 70, "too_close_to_tell": 23}, "mean_difference": 1.51, "mean_absolute_difference_as_percent_of_the_mean_size": 153.9, "mean_absolute_difference_in_changes_between_members_as_percent_of_their_mean_size": 120.7}, "CCSD(T) on a cluster against r²SCAN+rVV10": {"on_each_member's_sign": {"agree": 3, "disagree": 0}, "on_each_pair's_order": {"agree": 3, "disagree": 0}, "mean_difference": -0.03, "mean_absolute_difference_as_percent_of_the_mean_size": 5.7, "mean_absolute_difference_in_changes_between_members_as_percent_of_their_mean_size": 27.3}}}, {"quantity": "the reaction energy, in eV", "methods_and_checks": [{"for": ["Ge(100)-(2×1), with one H on each dimer atom", "Si(100)-(2×1), with one H on each dimer atom", "Si₀.₅Ge₀.₅(100)-(2×1), with one H on each dimer atom"], "about": "Plane-wave PAW DFT on slabs in the DFT code, with no zero-point terms. A learned potential proposed the structures, r²SCAN+rVV10 converged them, and any other method is a single point on those. This sort of step hasn't been checked against measurements. Where 17 of our saddles' energies from the gas were set against experiments, mostly for small molecules on silicon and metals, r²SCAN+rVV10 was off by 0.38 eV on average (70% of their mean size), and too low in 16. On the same structures the error was 0.30 eV (55%) in rev-vdW-DF2, 0.28 eV (51%) in RPBE. RPBE has no dispersion term, so can put a state that dispersion binds, as it does a large adsorbed molecule, far too high. The methods' agreement is therefore also counted without it."}, {"for": ["Ge(100)-(2×1), with one OH and one H on each dimer, and every OH on the same side of the row", "TiN(111), with a full layer of NH in the places of the next N", "amorphous SiO₂ with 4.1 OH per nm²", "chlorinated α-Al₂O₃(0001), with 5.1 terminal Cl and 5.1 bridging OH per nm²", "hydroxylated anatase TiO₂(001), with 4.7 terminal OH per nm²", "hydroxylated bixbyite In₂O₃(111), with 3.4 bridging OH per nm²", "hydroxylated monoclinic HfO₂(-111), with 2.3 terminal OH and 2.3 bridging OH per nm²", "hydroxylated monoclinic HfO₂(-111), with 2.3 terminal OH, 2.3 bridging OH and 2.3 H₂O per nm²", "hydroxylated monoclinic ZrO₂(-111), with 2.3 terminal OH, 2.3 bridging OH and 2.3 H₂O per nm²", "hydroxylated monoclinic ZrO₂(-111), with 4.5 bridging OH per nm²", "hydroxylated wurtzite ZnO(10-10), with 3.0 terminal OH, 3.0 bridging OH and 3.0 H₂O per nm²", "hydroxylated α-Al₂O₃(0001), with 15.3 bridging OH per nm²"], "about": "Plane-wave PAW DFT on slabs in the DFT code, with no zero-point terms. A learned potential proposed the structures, r²SCAN+rVV10 converged them, and any other method is a single point on those. This sort of step missed our check against measurements. Against 4 measured apparent activation energies, of silanes with silica's OH and of water with Al–CH₃, with zero-point terms added, r²SCAN+rVV10 was off by 0.27 eV on average (31% of their mean size), and too low in 2. On the same structures the error was 0.26 eV (30%) in HSE06-D3(BJ), 0.28 eV (33%) in rev-vdW-DF2, 0.48 eV (56%) in RPBE. Of 5 differences over 0.3 eV between those cases, r²SCAN+rVV10 had the right sign in 3, and was off by 0.45 eV (55%) on average. One reference was measured in supercritical CO₂, and one is our slope through two measured rates. No barrier of a metal precursor, or on a nitride, was checked. As a rough test of energies, one molecule's ligand exchanges in r²SCAN+rVV10 released this share of a whole cycle's measured heat, which includes the film's condensation: 72% for Al₂O₃. RPBE has no dispersion term, so can put a state that dispersion binds, as it does a large adsorbed molecule, far too high. The methods' agreement is therefore also counted without it."}, {"for": ["Si(100)-(2×1), with one OH and one H on each dimer, and every OH on the same side of the row", "α-cristobalite SiO₂(101) with 4.9 single silanols per nm²", "β-Si₃N₄(0001) with 6.0 NH₂ and 6.0 NH per nm²"], "about": "Plane-wave PAW DFT on slabs in the DFT code, with no zero-point terms. A learned potential proposed the structures, r²SCAN+rVV10 converged them, and any other method is a single point on those. This sort of step missed our check against measurements. Against 4 measured apparent activation energies, of silanes with silica's OH and of water with Al–CH₃, with zero-point terms added, r²SCAN+rVV10 was off by 0.27 eV on average (31% of their mean size), and too low in 2. On the same structures the error was 0.26 eV (30%) in HSE06-D3(BJ), 0.28 eV (33%) in rev-vdW-DF2, 0.48 eV (56%) in RPBE. Of 5 differences over 0.3 eV between those cases, r²SCAN+rVV10 had the right sign in 3, and was off by 0.45 eV (55%) on average. One reference was measured in supercritical CO₂, and one is our slope through two measured rates. No barrier of a metal precursor, or on a nitride, was checked. As a rough test of energies, one molecule's ligand exchanges in r²SCAN+rVV10 released this share of a whole cycle's measured heat, which includes the film's condensation: 72% for Al₂O₃. RPBE has no dispersion term, so can put a state that dispersion binds, as it does a large adsorbed molecule, far too high. The methods' agreement is therefore also counted without it. A value “on a cluster” is a hybrid's on the slab, corrected to the named method on a cluster that is cut from it, and so isn't independent of that hybrid's."}], "members": [{"member": "Ge(100)-(2×1), with one H on each dimer atom", "note": "Its own record lists a doubt.", "r²SCAN+rVV10": -0.1, "HSE06-D3(BJ)": -0.32, "rev-vdW-DF2": -0.13, "RPBE": 0.09, "ωB97M-V": -0.07}, {"member": "Ge(100)-(2×1), with one OH and one H on each dimer, and every OH on the same side of the row", "note": "Its own record lists a doubt.", "r²SCAN+rVV10": -1.05, "HSE06-D3(BJ)": -1.09, "rev-vdW-DF2": -0.95, "RPBE": -0.43, "ωB97M-V": -1.04}, {"member": "Si(100)-(2×1), with one H on each dimer atom", "note": "Its own record lists a doubt.", "r²SCAN+rVV10": 0.07, "HSE06-D3(BJ)": -0.16, "rev-vdW-DF2": 0.01, "RPBE": 0.29, "ωB97M-V": 0.09}, {"member": "Si(100)-(2×1), with one OH and one H on each dimer, and every OH on the same side of the row", "note": "Its own record lists a doubt.", "r²SCAN+rVV10": -1.09, "HSE06-D3(BJ)": -1.13, "rev-vdW-DF2": -1.03, "RPBE": -0.48, "ωB97M-V": -1.09}, {"member": "Si₀.₅Ge₀.₅(100)-(2×1), with one H on each dimer atom", "note": "Its own record lists a doubt.", "r²SCAN+rVV10": 0.06, "HSE06-D3(BJ)": -0.18, "rev-vdW-DF2": 0.01, "RPBE": 0.27, "ωB97M-V": 0.09}, {"member": "TiN(111), with a full layer of NH in the places of the next N", "note": "Its own record lists a doubt. Its largest rise ends at a product far above its lowest.", "r²SCAN+rVV10": -0.82, "rev-vdW-DF2": -0.71, "RPBE": -0.03}, {"member": "amorphous SiO₂ with 4.1 OH per nm²", "note": "Its own record lists a doubt. It lies at whichever site of one amorphous patch its own search chose, so a difference from another member can be that of their sites.", "r²SCAN+rVV10": -1.38, "HSE06-D3(BJ)": -1.4, "rev-vdW-DF2": -1.3, "RPBE": -0.69, "ωB97M-V": -1.33}, {"member": "chlorinated α-Al₂O₃(0001), with 5.1 terminal Cl and 5.1 bridging OH per nm²", "note": "Its own record lists a doubt. Its largest rise ends at a product far above its lowest. Its barrier is out of a deeper well, in which a bond has already changed.", "r²SCAN+rVV10": -0.32, "HSE06-D3(BJ)": -0.52, "rev-vdW-DF2": -0.21, "RPBE": 1.42, "ωB97M-V": -0.4}, {"member": "hydroxylated anatase TiO₂(001), with 4.7 terminal OH per nm²", "note": "Its own record lists a doubt.", "r²SCAN+rVV10": -1.09, "HSE06-D3(BJ)": -1.22, "rev-vdW-DF2": -0.99, "RPBE": -0.57}, {"member": "hydroxylated bixbyite In₂O₃(111), with 3.4 bridging OH per nm²", "note": "Its own record lists a doubt.", "r²SCAN+rVV10": -1.42, "HSE06-D3(BJ)": -1.49, "rev-vdW-DF2": -1.09, "RPBE": -0.18}, {"member": "hydroxylated monoclinic HfO₂(-111), with 2.3 terminal OH and 2.3 bridging OH per nm²", "note": "Its own record lists a doubt. Its largest rise ends at a product far above its lowest.", "r²SCAN+rVV10": -1.56, "HSE06-D3(BJ)": -1.71, "rev-vdW-DF2": -1.3, "RPBE": -0.32, "ωB97M-V": -1.62}, {"member": "hydroxylated monoclinic HfO₂(-111), with 2.3 terminal OH, 2.3 bridging OH and 2.3 H₂O per nm²", "note": "Its own record lists a doubt.", "r²SCAN+rVV10": -1.29, "HSE06-D3(BJ)": -1.33, "rev-vdW-DF2": -1.0, "RPBE": 0.1, "ωB97M-V": -1.35}, {"member": "hydroxylated monoclinic ZrO₂(-111), with 2.3 terminal OH, 2.3 bridging OH and 2.3 H₂O per nm²", "note": "Its own record lists a doubt. In RPBE another of its products lies lower. Its barrier is out of a deeper well, in which a bond has already changed.", "r²SCAN+rVV10": -1.33, "HSE06-D3(BJ)": -1.45, "rev-vdW-DF2": -1.06, "RPBE": 0.03, "ωB97M-V": -1.42}, {"member": "hydroxylated monoclinic ZrO₂(-111), with 4.5 bridging OH per nm²", "note": "Its own record lists a doubt. Its largest rise ends at a product far above its lowest.", "r²SCAN+rVV10": -1.41, "HSE06-D3(BJ)": -1.54, "rev-vdW-DF2": -1.21, "RPBE": -0.33, "ωB97M-V": -1.47}, {"member": "hydroxylated wurtzite ZnO(10-10), with 3.0 terminal OH, 3.0 bridging OH and 3.0 H₂O per nm²", "note": "Its own record lists a doubt. Its largest rise ends at a product far above its lowest.", "r²SCAN+rVV10": -1.02, "HSE06-D3(BJ)": -1.01, "rev-vdW-DF2": -0.83, "RPBE": -0.22}, {"member": "hydroxylated α-Al₂O₃(0001), with 15.3 bridging OH per nm²", "r²SCAN+rVV10": -1.12, "HSE06-D3(BJ)": -1.21, "rev-vdW-DF2": -1.01, "RPBE": -0.28, "ωB97M-V": -1.15}, {"member": "α-cristobalite SiO₂(101) with 4.9 single silanols per nm²", "r²SCAN+rVV10": -1.15, "HSE06-D3(BJ)": -1.14, "rev-vdW-DF2": -1.06, "RPBE": -0.65, "ωB97M-V": -1.09}, {"member": "β-Si₃N₄(0001) with 6.0 NH₂ and 6.0 NH per nm²", "r²SCAN+rVV10": -0.53, "HSE06-D3(BJ)": -0.62, "rev-vdW-DF2": -0.43, "RPBE": 0.02, "ωB97M-V": -0.56}], "agreement": {"margin": 0.03, "all methods but RPBE": {"on_each_member's_sign": {"agree": 16, "disagree": 2}, "on_each_pair's_order": {"agree": 131, "disagree": 7, "too_close_to_tell": 15}}, "all methods": {"on_each_member's_sign": {"agree": 10, "disagree": 5, "too_close_to_tell": 3}, "on_each_pair's_order": {"agree": 102, "disagree": 41, "too_close_to_tell": 10}}, "rev-vdW-DF2 against r²SCAN+rVV10": {"on_each_member's_sign": {"agree": 16, "disagree": 0, "too_close_to_tell": 2}, "on_each_pair's_order": {"agree": 134, "disagree": 2, "too_close_to_tell": 17}, "mean_difference": 0.126, "mean_absolute_difference_as_percent_of_the_mean_size": 15.1, "mean_absolute_difference_in_changes_between_members_as_percent_of_their_mean_size": 21.9}, "HSE06-D3(BJ) against r²SCAN+rVV10": {"on_each_member's_sign": {"agree": 15, "disagree": 2}, "on_each_pair's_order": {"agree": 125, "disagree": 2, "too_close_to_tell": 9}, "mean_difference": -0.105, "mean_absolute_difference_as_percent_of_the_mean_size": 11.4, "mean_absolute_difference_in_changes_between_members_as_percent_of_their_mean_size": 16.0}, "ωB97M-V against r²SCAN+rVV10": {"on_each_member's_sign": {"agree": 14, "disagree": 0}, "on_each_pair's_order": {"agree": 84, "disagree": 1, "too_close_to_tell": 6}, "mean_difference": -0.015, "mean_absolute_difference_as_percent_of_the_mean_size": 4.9, "mean_absolute_difference_in_changes_between_members_as_percent_of_their_mean_size": 8.9}, "RPBE against r²SCAN+rVV10": {"on_each_member's_sign": {"agree": 12, "disagree": 3, "too_close_to_tell": 3}, "on_each_pair's_order": {"agree": 107, "disagree": 35, "too_close_to_tell": 11}, "mean_difference": 0.811, "mean_absolute_difference_as_percent_of_the_mean_size": 86.8, "mean_absolute_difference_in_changes_between_members_as_percent_of_their_mean_size": 87.8}}}]}